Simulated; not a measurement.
{"formula": "Si2CN4", "space_group": "Aea2", "property": "a dopant's or impurity's charge states, levels and formation energy", "of": {"defect": "Co on Si's site"}, "series": ["Guests on Si's site in Si2CN4 (Aea2)", "Co on Si's site in different crystals"], "results": {"r²SCAN": {"method": {"name": "r²SCAN supercell at one k-point, searched from several starting structures in PBEsol, corrected for its size, and set against HSE06's band edges", "program": "VASP 6.6.1 for the supercells and the alignment of the band edges, and our DFT code for the host's permittivities, gap in HSE06 and competing phases, with our own scripts for the search, the relaxations and the size correction", "known_error": "As it's run here, against 45 measured levels of 3d metals on a site (19 in Si or Ge), this method was 0.21 eV off on average, or 17% of the gap (101% at worst), and mostly too high, where guessing mid-gap is 24% off. Any that it didn't find in the gap (8) count as at its edge. That missed our pass mark, since it often mistook the change from one guest to another. As it's run here, 30 levels of 3d metals were 0.19 eV from measured ones on average, or 22% of their mean depth, and mostly too high. Any that it didn't find in the gap (1) count as at its edge. The tests of the method as it's run here weren't blind: the calculation, and our rules for which values count, were refined after results on those cases had been seen, though nothing was fitted to them. With earlier builds and no larger supercell, a blind test passed our mark on 28 levels of Ti to Cu, nearly all in tetrahedral semiconductors, whose depths were 0.18 eV from measured ones on average (21% of the mean depth), though both in gaps of over 3.5 eV were 0.8 eV too high. Formation energies were checked only for 8 interstitial 3d metals in Si, and were 0.43 eV (16%) from measured ones on average, and mostly too low.", "formation_energies": "They are VASP's, all lowered by 0.07 eV, which is our DFT code's difference from it on single points at a charge of −1, each with its own elements. That is because VASP's PAW files here are lighter."}, "values": {"host_band_gap_in_HSE06_eV": 5.77, "stable_charges": [1, 0, -1, -2], "further_charges_may_be_stable": true, "transition_levels": [{"charges": "+1/0", "above_valence_band_eV": 0.56, "below_conduction_band_eV": 5.21}, {"charges": "0/-1", "above_valence_band_eV": 1.58, "below_conduction_band_eV": 4.2}, {"charges": "-1/-2", "above_valence_band_eV": 3.22, "below_conduction_band_eV": 2.55}], "formation_energy_with_fermi_level_at_valence_band_top_eV": {"+1": 2.17, "0": 2.73, "-1": 4.31, "-2": 7.53, "-3": 13.7}, "formation_energy_with_fermi_level_in_mid_gap_eV": 1.42, "growth_for_these_energies": {"chemical_potentials_from_elements_at_0_K_eV": {"Co": 0.0, "Si": -2.98}, "in_equilibrium_with": ["the phases into which the crystal would decompose, in its place", "elemental Co", "solid Si₃N₄ from the Materials Project"]}, "unpaired_electrons": {"+1": null, "0": 5, "-1": 4, "-2": 3}}, "bader_charges": {"method": "Bader's partition of r²SCAN's density in our DFT code, on VASP's structures and spins, in units of e. They are usually much smaller than formal charges.", "by_the_cell's_charge": {"+2": {"guest": 1.4, "atom_that_it_replaces": 3.25, "nearest_neighbours": [{"element": "N", "count": 4, "mean_charge": -1.61, "in_the_perfect_crystal": -2.26}]}, "+1": {"guest": 1.4, "atom_that_it_replaces": 3.25, "nearest_neighbours": [{"element": "N", "count": 4, "mean_charge": -1.68, "in_the_perfect_crystal": -2.26}]}, "0": {"guest": 1.54, "atom_that_it_replaces": 3.25, "nearest_neighbours": [{"element": "N", "count": 4, "mean_charge": -1.85, "in_the_perfect_crystal": -2.26}]}, "−1": {"guest": 1.45, "atom_that_it_replaces": 3.25, "nearest_neighbours": [{"element": "N", "count": 4, "mean_charge": -1.98, "in_the_perfect_crystal": -2.26}]}, "−2": {"guest": 1.22, "atom_that_it_replaces": 3.25, "nearest_neighbours": [{"element": "N", "count": 4, "mean_charge": -2.07, "in_the_perfect_crystal": -2.26}]}}}, "second_code": {"method": "Our DFT code repeated the stable states in r²SCAN as single points on VASP's structures and spins, with its own PAW files and its own energies of the elements. It then searched each for a lower electronic state, with the spin free and the atoms held. The structures, the band edges, any change in a larger supercell and any hydrogen-like estimate are taken from the first calculation, so those aren't checked.", "levels_above_valence_band": {"(+1/0)": {"VASP_eV": 0.56, "dft_eV": 0.57, "difference_as_percent_of_the_gap": 0.2}, "(0/−1)": {"VASP_eV": 1.58, "dft_eV": 1.56, "difference_as_percent_of_the_gap": -0.2}, "(−1/−2)": {"VASP_eV": 3.22, "dft_eV": 3.21, "difference_as_percent_of_the_gap": -0.2}}, "formation_energy_from_the_elements_in_mid_gap": {"VASP_eV": 4.47, "dft_eV": 4.4, "difference_as_percent": -1.6}, "search_by_charge": {"+2": "It found no state more than 0.05 eV lower.", "+1": "It found no state more than 0.05 eV lower.", "0": "It found no state more than 0.05 eV lower.", "−1": "It found no state more than 0.05 eV lower.", "−2": "It found no state more than 0.05 eV lower."}}}, "HSE06": {"method": {"name": "HSE06 supercell at one k-point, with the atoms relaxed from where r²SCAN left them after a search in PBEsol, and also from where the other hybrid did, and corrected for its size", "program": "Our DFT code, after the semilocal runs in VASP 6.6.1, with our own scripts for the search, the relaxations and the size correction", "known_error": "As it's run here, against 45 measured levels of 3d metals on a site (19 in Si or Ge), this method was 0.18 eV off on average, or 16% of the gap (101% at worst), where guessing mid-gap is 24% off. Any that it didn't find in the gap (7) count as at its edge. That missed our pass mark, since it often mistook the change from one guest to another. As it's run here, 30 levels of 3d metals were 0.18 eV from measured ones on average, or 21% of their mean depth. Any that it didn't find in the gap (5) count as at its edge. The tests of the method as it's run here weren't blind: the calculation, and our rules for which values count, were refined after results on those cases had been seen, though nothing was fitted to them."}, "values": {"host_band_gap_eV": 5.78, "stable_charges": [1, 0, -1, -2], "further_charges_may_be_stable": true, "transition_levels": [{"charges": "+1/0", "above_valence_band_eV": 0.18, "below_conduction_band_eV": 5.6}, {"charges": "0/-1", "above_valence_band_eV": 0.93, "below_conduction_band_eV": 4.85}, {"charges": "-1/-2", "above_valence_band_eV": 2.79, "below_conduction_band_eV": 2.99}], "capture_of_a_carrier": {"charge_before": -1, "captures": "electron", "zero_phonon_line_eV": 2.99, "relaxation_energy_eV": 0.72, "mean_phonon_energy_meV": 124, "huang_rhys_factor": 5.8, "classical_barrier_to_nonradiative_capture_eV": 1.78, "emission_peak_if_radiative_eV": 2.27, "emission_width_at_300_K_eV": 0.71}}}, "DD-RSH-CAM": {"method": {"name": "DD-RSH-CAM supercell at one k-point, with the atoms relaxed from where r²SCAN left them after a search in PBEsol, and also from where the other hybrid did, and corrected for its size", "program": "Our DFT code, after the semilocal runs in VASP 6.6.1, with our own scripts for the search, the relaxations and the size correction", "known_error": "As it's run here, against 42 measured levels of 3d metals on a site (19 in Si or Ge), this method was 0.23 eV off on average, or 19% of the gap (89% at worst), where guessing mid-gap is 24% off. Any that it didn't find in the gap (7) count as at its edge. That missed our pass mark, since it often mistook the change from one guest to another. It gave no value for 3 more. As it's run here, 27 levels of 3d metals were 0.44 eV from measured ones on average, or 51% of their mean depth. We count that as a miss. Any that it didn't find in the gap (7) count as at its edge. It gave no value for 3 more, which may be the harder ones. The tests of the method as it's run here weren't blind: the calculation, and our rules for which values count, were refined after results on those cases had been seen, though nothing was fitted to them."}, "values": {"host_band_gap_eV": 7.46, "stable_charges": null, "transition_levels": [{"charges": "+2/+1", "above_valence_band_eV": null, "below_conduction_band_eV": null}, {"charges": "+1/0", "above_valence_band_eV": 1.06, "below_conduction_band_eV": 6.4}, {"charges": "0/-1", "above_valence_band_eV": 1.67, "below_conduction_band_eV": 5.79}, {"charges": "-1/-2", "above_valence_band_eV": 3.52, "below_conduction_band_eV": 3.93}], "capture_of_a_carrier": {"charge_before": -1, "captures": "electron", "zero_phonon_line_eV": 3.93, "relaxation_energy_eV": 0.84, "mean_phonon_energy_meV": 126, "huang_rhys_factor": 6.7, "classical_barrier_to_nonradiative_capture_eV": 2.87, "emission_peak_if_radiative_eV": 3.1, "emission_width_at_300_K_eV": 0.77}}}}, "formation_energy_from_the_elements_in_mid_gap": {"about": "The guest comes from its element at 0 K, and any atom that it replaces returns to its own, so no compound limits their chemical potentials. The Fermi level is in the middle of HSE06's gap, and each method has its own lowest charge there. The elements have r²SCAN's structures and magnetic orders in each method, but for weak moments and moves worth under 0.05 eV, and any change that r²SCAN found in a larger supercell is added in each. Unless it's noted otherwise, the r²SCAN and rev-vdW-DF2 values are VASP's, shifted by our DFT code's difference from it on single points in r²SCAN. The HSE06 value comes from the same code and supercells as its levels, with no dispersion forces. The rev-vdW-DF2 value comes from single points in VASP on r²SCAN's structures and spins, at each charge within 0.5 eV of the lowest in r²SCAN. HSE06's and rev-vdW-DF2's formation energies haven't been checked against measurements. The charge in mid-gap is −1 in r²SCAN, −2 in HSE06, −1 in rev-vdW-DF2. HSE06's value rests on elemental Co, and a hybrid is poorly suited to a magnetic metal.", "r²SCAN": {"program": "VASP, shifted towards our DFT code", "charge": -1, "energy_eV": 4.4}, "HSE06": {"program": "our DFT code", "charge": -2, "energy_eV": 3.68, "by_charge_with_fermi_level_at_valence_band_top_eV": {"+1": 5.56, "0": 5.75, "−1": 6.67, "−2": 9.46}}, "rev-vdW-DF2": {"program": "VASP, shifted towards our DFT code", "charge": -1, "energy_eV": 4.73}, "agreement": {"on_the_sign": "they agree", "spread_eV": 1.05, "spread_as_percent_of_the_mean_size": 25}}, "explaining_quantities": {"about": "These are for the first supercell, and the charges that came out stable, except those whose energy is only an estimate. Each functional relaxes from the last one's structure, and stops once it's predicted to gain under 8 meV more (16 in r²SCAN, after its first step), so distances may be a few hundredths of an Å off its own minimum, or still the last one's. One k-point can split bonds that should be equal, by as much as 6% for a soft centre in a narrow gap, and so a splitting of that size doesn't show a real distortion. A guest's move off its site may be false too. Orbitals are Kohn–Sham ones at the supercell's one k-point, which misses the band edges, and count from that functional's own valence-band top with no correction for the cell's charge, so they aren't transition levels. The nearest atoms needn't all be bonded.", "host_band_edges_on_r²SCAN's_structure_with_the_mean_potentials_aligned": {"r²SCAN": {"valence_band_top_eV": 0.0, "conduction_band_bottom_eV": 4.94}, "HSE06": {"valence_band_top_eV": -0.61, "conduction_band_bottom_eV": 5.17}}, "host_static_permittivity_in_r²SCAN_principal_values": [5.0, 5.1, 8.9], "r²SCAN": {"moments_and_shares": "within VASP's atomic spheres", "nearest_atoms_of_the_replaced_atom_Å": {"N": [1.69, 1.72, 1.73, 1.73]}, "by_charge": {"+2": {"is_settled": false, "nearest_atoms_Å": {"N": [1.72, 1.78, 1.78, 1.8]}, "guest_off_its_site_Å": 0.08, "largest_move_of_a_host_atom_Å": 0.32, "the_cell's_moment_μB": 1, "moment_on_the_guest_μB": 0.23, "highest_filled_orbital": {"eV": -0.03, "percent_on_the_guest": 1}, "lowest_empty_orbital": {"eV": 0.15, "percent_on_the_guest": 24}}, "+1": {"is_settled": false, "nearest_atoms_Å": {"N": [1.73, 1.79, 1.79, 1.8]}, "guest_off_its_site_Å": 0.07, "largest_move_of_a_host_atom_Å": 0.3, "the_cell's_moment_μB": 0, "highest_filled_orbital": {"eV": 0.04, "percent_on_the_guest": 21}, "lowest_empty_orbital": {"eV": 0.75, "percent_on_the_guest": 56}}, "0": {"nearest_atoms_Å": {"N": [1.83, 1.84, 1.87, 1.88]}, "guest_off_its_site_Å": 0.09, "largest_move_of_a_host_atom_Å": 0.33, "the_cell's_moment_μB": 5, "moment_on_the_guest_μB": 2.98, "highest_filled_orbital": {"eV": 0.06, "percent_on_the_guest": 19}, "lowest_empty_orbital": {"eV": 0.79, "percent_on_the_guest": 69}}, "-1": {"nearest_atoms_Å": {"N": [1.85, 1.9, 1.9, 1.93]}, "guest_off_its_site_Å": 0.15, "largest_move_of_a_host_atom_Å": 0.51, "the_cell's_moment_μB": 4, "moment_on_the_guest_μB": 2.85, "highest_filled_orbital": {"eV": 0.69, "percent_on_the_guest": 73}, "lowest_empty_orbital": {"eV": 1.65, "percent_on_the_guest": 79}}, "-2": {"nearest_atoms_Å": {"N": [1.9, 1.96, 1.97, 1.99]}, "guest_off_its_site_Å": 0.21, "largest_move_of_a_host_atom_Å": 0.62, "the_cell's_moment_μB": 3, "moment_on_the_guest_μB": 2.52, "highest_filled_orbital": {"eV": 2.25, "percent_on_the_guest": 88}, "lowest_empty_orbital": {"eV": 4.32, "percent_on_the_guest": 87}}}}, "HSE06": {"moments_and_shares": "Hirshfeld's and Voronoi's, in our DFT code", "nearest_atoms_of_the_replaced_atom_Å": {"N": [1.69, 1.72, 1.73, 1.73]}, "by_charge": {"+1": {"nearest_atoms_Å": {"N": [1.81, 1.82, 1.88, 1.91]}, "guest_off_its_site_Å": 0.06, "largest_move_of_a_host_atom_Å": 0.4, "the_cell's_moment_μB": 4, "moment_on_the_guest_μB": 2.85, "highest_filled_orbital": {"eV": -0.04, "percent_on_the_guest": 1}, "lowest_empty_orbital": {"eV": 0.88, "percent_on_the_guest": 7}}, "0": {"nearest_atoms_Å": {"N": [1.82, 1.83, 1.86, 1.87]}, "guest_off_its_site_Å": 0.08, "largest_move_of_a_host_atom_Å": 0.31, "the_cell's_moment_μB": 5, "moment_on_the_guest_μB": 3.13, "highest_filled_orbital": {"eV": 0.11, "percent_on_the_guest": 2}, "lowest_empty_orbital": {"eV": 1.81, "percent_on_the_guest": 54}}, "-1": {"nearest_atoms_Å": {"N": [1.85, 1.89, 1.89, 1.91]}, "guest_off_its_site_Å": 0.15, "largest_move_of_a_host_atom_Å": 0.49, "the_cell's_moment_μB": 4, "moment_on_the_guest_μB": 3.01, "highest_filled_orbital": {"eV": 0.26, "percent_on_the_guest": 9}, "lowest_empty_orbital": {"eV": 3.06, "percent_on_the_guest": 70}}, "-2": {"nearest_atoms_Å": {"N": [1.91, 1.96, 1.98, 2.0]}, "guest_off_its_site_Å": 0.21, "largest_move_of_a_host_atom_Å": 0.63, "the_cell's_moment_μB": 3, "moment_on_the_guest_μB": 2.61, "highest_filled_orbital": {"eV": 1.34, "percent_on_the_guest": 59}, "lowest_empty_orbital": {"eV": 5.89, "percent_on_the_guest": 34}}}}, "DD-RSH-CAM": {"moments_and_shares": "Hirshfeld's and Voronoi's, in our DFT code", "nearest_atoms_of_the_replaced_atom_Å": {"N": [1.69, 1.72, 1.73, 1.73]}, "by_charge": {"+2": {"is_settled": false, "nearest_atoms_Å": {"N": [1.9, 1.94, 1.96, 1.98]}, "guest_off_its_site_Å": 0.16, "largest_move_of_a_host_atom_Å": 0.5, "the_cell's_moment_μB": 1, "moment_on_the_guest_μB": -2.61, "highest_filled_orbital": {"eV": -0.11, "percent_on_the_guest": 0}, "lowest_empty_orbital": {"eV": 2.9, "percent_on_the_guest": 3}}, "+1": {"is_settled": false, "nearest_atoms_Å": {"N": [1.81, 1.84, 1.94, 1.99]}, "guest_off_its_site_Å": 0.18, "largest_move_of_a_host_atom_Å": 0.34, "the_cell's_moment_μB": 4, "moment_on_the_guest_μB": 3.32, "highest_filled_orbital": {"eV": -0.04, "percent_on_the_guest": 2}, "lowest_empty_orbital": {"eV": 2.65, "percent_on_the_guest": 2}}, "0": {"is_settled": false, "nearest_atoms_Å": {"N": [1.82, 1.84, 1.9, 2.01]}, "guest_off_its_site_Å": 0.23, "largest_move_of_a_host_atom_Å": 0.43, "the_cell's_moment_μB": 5, "moment_on_the_guest_μB": 3.37, "highest_filled_orbital": {"eV": 0.08, "percent_on_the_guest": 2}, "lowest_empty_orbital": {"eV": 3.38, "percent_on_the_guest": 4}}, "-1": {"is_settled": false, "nearest_atoms_Å": {"N": [1.85, 1.89, 1.9, 1.9]}, "guest_off_its_site_Å": 0.13, "largest_move_of_a_host_atom_Å": 0.43, "the_cell's_moment_μB": 4, "moment_on_the_guest_μB": 3.35, "highest_filled_orbital": {"eV": 0.17, "percent_on_the_guest": 1}, "lowest_empty_orbital": {"eV": 5.88, "percent_on_the_guest": 71}}, "-2": {"is_settled": false, "nearest_atoms_Å": {"N": [1.95, 1.98, 2.0, 2.01]}, "guest_off_its_site_Å": 0.2, "largest_move_of_a_host_atom_Å": 0.66, "the_cell's_moment_μB": 3, "moment_on_the_guest_μB": 2.77, "highest_filled_orbital": {"eV": 0.63, "percent_on_the_guest": 15}, "lowest_empty_orbital": {"eV": 7.66, "percent_on_the_guest": 0}}}}}, "structure": {"host": {"relaxed_in": "r²SCAN", "relaxed_by": "our DFT code", "cell": {"a": 5.467, "b": 13.926, "c": 4.85}, "sites": [["Si", "8b", 0.097, 0.2023, 0], ["C", "4a", 0, 0, 0.0491], ["N", "8b", 0.0282, 0.0856, 0.0553], ["N", "8b", 0.1257, 0.228, 0.6543]], "starting_structure": "a calculated one from the Materials Project"}, "defect_in_r²SCAN": {"supercell_vectors_Å": [[10.935, 0.0, 0.0], [5.467, -6.963, -7.274], [5.467, 6.963, -7.274]], "the_16_nearest_atoms_from_the_guest_by_charge_Å": {"+2, not settled": [["N", -0.61, -1.6, 0.18], ["N", -1.16, 1.14, 0.72], ["N", 1.59, 0.42, 0.7], ["N", 0.27, 0.47, -1.72], ["C", -0.56, -2.82, 0.12], ["Si", 1.73, -0.01, 2.4], ["Si", -0.97, 1.39, 2.44], ["Si", -1.04, 1.36, -2.47], ["Si", 1.79, 0.01, -2.46], ["Si", -2.72, 1.38, -0.07], ["Si", 2.84, 1.38, -0.07], ["N", 0.22, 0.36, 3.14], ["N", -2.51, 0.95, -1.71], ["N", 1.98, -1.62, -2.1], ["N", 2.98, 0.98, -1.72], ["N", 2.08, -1.64, 2.5]], "+1, not settled": [["N", -0.61, -1.58, 0.34], ["N", -1.17, 1.15, 0.71], ["N", 1.6, 0.38, 0.71], ["N", 0.24, 0.44, -1.73], ["C", -0.58, -2.8, 0.21], ["Si", 1.73, 0.02, 2.41], ["Si", -0.99, 1.4, 2.43], ["Si", -1.03, 1.39, -2.46], ["Si", 1.77, 0.03, -2.45], ["Si", -2.73, 1.39, -0.06], ["Si", 2.8, 1.39, -0.06], ["N", 0.21, 0.39, 3.14], ["N", -2.53, 1.0, -1.71], ["N", 2.09, -1.59, -2.14], ["N", 2.96, 1.03, -1.72], ["N", 2.09, -1.6, 2.61]], "0": [["N", -0.53, -1.68, 0.49], ["N", 0.25, 0.35, -1.79], ["N", 1.66, 0.37, 0.77], ["N", -1.2, 1.2, 0.8], ["C", -0.51, -2.88, 0.33], ["Si", -0.98, 1.34, -2.45], ["Si", 1.74, 0.04, 2.44], ["Si", -1.01, 1.41, 2.47], ["Si", -2.7, 1.41, -0.01], ["Si", 1.79, 0.0, -2.46], ["Si", 2.83, 1.34, -0.01], ["N", -2.48, 0.99, -1.68], ["N", 0.22, 0.42, 3.17], ["N", 2.18, -1.62, -2.19], ["N", 2.99, 0.98, -1.69], ["N", -0.57, 2.95, -2.14]], "-1": [["N", -0.73, -1.66, 0.35], ["N", 0.28, 0.31, -1.85], ["N", 1.71, 0.43, 0.73], ["N", -1.17, 1.34, 0.76], ["C", -0.59, -2.85, 0.28], ["Si", -0.91, 1.33, -2.46], ["Si", 1.78, 0.11, 2.38], ["Si", -0.99, 1.48, 2.43], ["Si", -2.64, 1.47, -0.05], ["Si", 1.81, 0.04, -2.5], ["N", -2.44, 1.01, -1.71], ["Si", 2.86, 1.38, -0.05], ["N", 0.26, 0.48, 3.13], ["N", 3.02, 1.03, -1.73], ["N", 2.31, -1.57, -2.32], ["N", -0.52, 2.96, -2.15]], "-2": [["N", -0.78, -1.68, 0.42], ["N", 0.32, 0.32, -1.9], ["N", 1.79, 0.41, 0.73], ["N", -1.14, 1.45, 0.76], ["C", -0.57, -2.85, 0.34], ["Si", -0.86, 1.36, -2.47], ["Si", 1.82, 0.15, 2.36], ["Si", -0.95, 1.53, 2.41], ["Si", -2.59, 1.52, -0.05], ["Si", 1.84, 0.08, -2.51], ["N", -2.39, 1.07, -1.72], ["N", 0.3, 0.54, 3.12], ["Si", 2.89, 1.38, -0.05], ["N", 2.37, -1.55, -2.35], ["N", 3.07, 1.05, -1.74], ["N", -0.49, 3.0, -2.18]]}}}, "notes": {"on all the methods": ["Charges from +3 to −3 were calculated, in a supercell of 84 atoms whose images lie 10.9 Å apart. There, at one mean-value k-point, away from Γ, VASP relaxed 93 defect structures with PBEsol, and then, with r²SCAN, the best at each charge that the defect held. A relaxation stops, often at its first step in the second functional, once it is predicted to gain under 4 meV more in the first or 8 meV in the second (16 after its first step), and that gain is counted. One that runs out of steps may have up to 50 meV left. The size correction (after Kumagai and Oba) uses a static permittivity of 5.0 to 8.9 by axis. Of the structures in PBEsol, 32 began from random distortions, at charges of +2, +1, 0, −1, −2 and −3. Where PBEsol left other forms near the best there, the lowest few were relaxed in r²SCAN too. That stage found no clearly lower state that is counted.", "With r²SCAN, VASP also ran the states that are stable or nearly so in a larger supercell, of 168 atoms whose images lie 13.9 Å apart, but at a charge of +2, a carrier that was held in the first cell didn't stay localised there by our test, which can be too strict. So they all keep the first cell's energies, of which that state's is less sure than usual.", "Only the nearest neighbours are listed, so longer bonds may be left out.", "Every value leaves out spin–orbit coupling, which in r²SCAN hardly changes the host's gap.", "The host was relaxed with its symmetry kept. On a coarser k-mesh that both codes took, VASP's gap with the supercell's PAW files differs from our DFT code's in HSE06 by +0.001 eV (+0.0%), and in DD-RSH-CAM by +0.026 eV (+0.4%).", "DD-RSH-CAM's share of exact exchange comes from the electronic permittivity in r²SCAN, and wasn't made self-consistent. Fitted to the screening in the random-phase approximation on r²SCAN's bands, its inverse range is 1.31 Å⁻¹.", "The search can still miss a lower structure. In 91 settled defects of a random sample, twelve further random starting structures at each charge that they held lowered the least energy at some Fermi level by over 0.1 eV in 11, in r²SCAN's first supercell. The median of those falls was 0.4 eV (17% of the gap), and the largest 1.9 eV. Counting unstable charges too, 27 of 424 states fell by over 0.1 eV. This record's values include no such further random structures.", "To scale any error here, 0.1 eV is 1.7% of this crystal's gap in HSE06. The tests and other runs of ours that the methods' notes cite mostly used earlier builds of the programs."], "on r²SCAN": ["Aligned by the mean electrostatic potential, HSE06's valence-band top lies 0.61 eV below r²SCAN's, and its conduction-band bottom 0.23 eV above r²SCAN's, whose gap is 4.94 eV with the supercell's settings. Unless it is said below, a deep level stays put while those edges move, so its depth changes by that edge's shift.", "At a charge of −1, with four unpaired electrons and 79% of the atoms' spin on one Co, it has 4 N at 1.85 to 1.93 Å, where Si had 4 N at 1.69 to 1.73 Å. At a charge of −2, with three unpaired electrons and 91% of the atoms' spin on one Co, it has 4 N at 1.90 to 1.99 Å, where Si had 4 N at 1.69 to 1.73 Å. At a charge of 0, with five unpaired electrons and 68% of the atoms' spin on one Co, it has 4 N at 1.83 to 1.88 Å, where Si had 4 N at 1.69 to 1.73 Å. At a charge of +1, it has 4 N at 1.73 to 1.80 Å, where Si had 4 N at 1.69 to 1.73 Å. At a charge of +2, with one unpaired electron and 48% of the atoms' spin on one Co and two N, it has 4 N at 1.72 to 1.80 Å, where Si had 4 N at 1.69 to 1.73 Å.", "By these energies the crystal can't form from N₂ at 1000 K and 1 bar (−1.03 eV for N), so, of the growths that its competing phases allow, the one that needs the least of that gas is taken, whether or not it is the best. These energies put the crystal 82 meV per atom above its competing phases of other formulas, so it is taken as level with them, which narrows the chemical potentials' range or fixes them.", "Of that relaxation, 0.24 eV is the correction for the cell's size, mostly for the ions' polarisation beyond it. The motion and its forces are only those within the cell. That makes the band 0.60 eV wide at half its height in the cold, and 0.61 eV at 300 K. The two states' parabolas cross 3.3 eV up, which is the classical barrier to capture without light. Any error in HSE06's gap passes into these energies. Stiff modes rule the phonons' mean energy, so the Huang–Rhys factor is a lower bound. This isn't the light of a transition within Co's own d or f shells, which wasn't calculated. The hole is taken from its band's edge, though by this method it first traps itself in this crystal, by 0.30 eV, which would lower the zero-phonon line by as much. In our tests of an earlier version of this method in GaN, emission peaks were 0.15 to 0.9 eV too low, or 4 to 26% of its gap.", "Where Co has a partly filled d or f shell, its levels are less sure, since r²SCAN misplaces such a shell. The spin isn't settled, since with two unpaired electrons the charge of +1 lies only about 0.04 eV higher than with none.", "At a charge of +2, but for the move of the valence-band top to HSE06's, holes are bound hardly more deeply than in the perfect crystal, if at all, and may lie on the host. So that charge isn't counted. Whether a charge more positive than +1 is stable isn't known, since that turns on an energy that this method can't give.", "These numbers aren't settled, and are only for information. With the Fermi level at the valence-band top, the formation energy came out at 2.11 eV at a charge of +2. Counted from the valence-band top, the runs put the level (+2/+1) at 0.06 eV.", "With the Fermi level less than 2.01 eV below the conduction-band bottom its energy is below zero, so it would form until it had pushed the Fermi level back. No growth is in equilibrium with so unstable a crystal. ", "The size correction reaches 2.5 eV, so the energy at a charge of −3 is less sure. The level (+1/0) lies inside r²SCAN's own valence band, and would leave the gap if it moved with that edge to HSE06's. HSE06 often makes so wide a gap too narrow, by a few tenths of an eV or, in the widest, by over 2 eV, so levels may lie further from one edge or both than is given, and one just inside the true gap may be missed. The edges' error also passes into the formation energies of charged states, and of those with a shallow or localised carrier.", "The chemical potentials rest on energies at 0 K in r²SCAN, by our DFT code, of the elements, the host and any competing phases, each relaxed within its symmetry and searched for lower magnetic states in small cells. Those phases were picked from lists of known and predicted crystals by earlier calculations and learned potentials' estimates, so one may have been missed. Unmeasured cells that seem to be only the host with a little of the guest weren't counted."], "on HSE06": ["Our DFT code then relaxed the perfect cell and 13 of the defect's structures in HSE06, on the same lattice. The perfect cell's atoms moved by up to 0.01 Å, which gained 0.07 eV, and the defect's structures were given the same moves beforehand. The valence-band top and the gap of 5.78 eV are HSE06's by our DFT code for the crystal's own cell, whose atoms were relaxed likewise, but on a k-mesh and with its symmetry kept. That widened the gap by 0.01 eV.", "The study in r²SCAN has these doubts. At a charge of +2, but for the move of the valence-band top to HSE06's, holes are bound hardly more deeply than in the perfect crystal, if at all, and may lie on the host. So that charge isn't counted. Whether a charge more positive than +1 is stable isn't known, since that turns on an energy that this method can't give. The hybrid started only from its structures and what those became in the other hybrid, so a level beside a charge of +2 isn't settled here either.", "At each structure's end our DFT code searched for a lower electronic state, with the net spin free. The atoms were held in that search, so it can miss a state that is lower only once they have moved. At a charge of +2 the state that counts is that search's, with three unpaired electrons, and lies 0.09 eV below the state with one unpaired electron from which the search began, which is part of its gain on relaxing. At a charge of +1 the state that counts is that search's, with four unpaired electrons, and lies 0.15 eV below the state with two unpaired electrons from which the search began, which is part of its gain on relaxing.", "At a charge of +2 the defect was also relaxed from the structure and spin that it has in DD-RSH-CAM, which gave the state that counts, whose gain on relaxing is from there. At a charge of +1 the defect was also relaxed from the structure and spin that it has in DD-RSH-CAM, which gave no clearly lower state that it holds tightly. At a charge of 0 the defect was also relaxed from the structure and spin that it has in DD-RSH-CAM, which gave no clearly lower state that it holds tightly.", "As the Fermi level rises through the gap, the defect's charge goes from +1 to 0, then −1, then −2. (+1/0) lies 0.18 eV above the valence-band top and 5.60 eV below the conduction-band bottom. (0/−1) lies 0.93 eV above the valence-band top and 4.85 eV below the conduction-band bottom. (−1/−2) lies 2.79 eV above the valence-band top and 2.99 eV below the conduction-band bottom.", "Not all of that study's levels are settled.", "At a charge of −1, with four unpaired electrons and 75% of the atoms' spin on one Co, it has 4 N at 1.85 to 1.91 Å, where Si had 4 N at 1.69 to 1.73 Å. At a charge of 0, with five unpaired electrons and 63% of the atoms' spin on one Co, it has 4 N at 1.82 to 1.87 Å, where Si had 4 N at 1.69 to 1.73 Å. At a charge of −2, with three unpaired electrons and 87% of the atoms' spin on one Co, it has 4 N at 1.91 to 2.00 Å, where Si had 4 N at 1.69 to 1.73 Å. At a charge of +1, with four unpaired electrons and 53% of the atoms' spin on one Co, it has 4 N at 1.81 to 1.91 Å, where Si had 4 N at 1.69 to 1.73 Å.", "The defect's own relaxation in HSE06 gained 0.33 eV at +2, 0.32 eV at +1, 0.02 eV at 0, 0.02 eV at −1, 0.02 eV at −2 and 0.04 eV at −3.", "At a charge of −1 the defect can capture an electron from the conduction-band bottom, which frees 2.99 eV. The atoms then move, by 1.5 amu^½ Å in mass-weighted distance, and give 0.72 eV to phonons, so the emission peaks at 2.27 eV. Of that relaxation, 0.28 eV is the correction for the cell's size, mostly for the ions' polarisation beyond it. The motion and its forces are only those within the cell. By the forces that set off that motion, the phonons' mean energy is 124 meV, and so the Huang–Rhys factor is 5.8. That makes the band 0.71 eV wide at half its height in the cold, and 0.71 eV at 300 K. The two states' parabolas cross 1.8 eV up, which is the classical barrier to capture without light. Any error in HSE06's gap passes into these energies. Stiff modes rule the phonons' mean energy, so the Huang–Rhys factor is a lower bound. This isn't the light of a transition within Co's own d or f shells, which wasn't calculated. This hybrid's light, as it's calculated here, wasn't checked against measurement.", "Where Co has a partly filled d or f shell, its levels are less sure, since its starting structures and spins come from semilocal functionals, and a hybrid too can misplace such a shell.", "HSE06 often makes so wide a gap too narrow, by a few tenths of an eV or, in the widest, by over 2 eV, so levels may lie further from one edge or both than is given, and one just inside the true gap may be missed.", "The search can miss holes that are trapped on separate anions, and the hybrid was given a further start for them only where its notes say so, on one choice of atoms. So a state with several holes may lie lower than any here, by some tenths of an eV or more, which would move or add levels on the valence band's side."], "on DD-RSH-CAM": ["Our DFT code then relaxed the perfect cell and twelve of the defect's structures in DD-RSH-CAM, on the same lattice. The perfect cell's atoms moved by up to 0.05 Å, which gained 0.35 eV, and the defect's structures were given the same moves beforehand. The valence-band top and the gap of 7.46 eV are DD-RSH-CAM's by our DFT code for the crystal's own cell, whose atoms were relaxed likewise, but on a k-mesh and with its symmetry kept. That widened the gap by 0.04 eV. DD-RSH-CAM's share of exact exchange falls from 100% at short range to 30% at long range, which is the inverse of the crystal's electronic permittivity, and is half way between at 0.4 Å.", "The study in r²SCAN has these doubts. At a charge of +2, but for the move of the valence-band top to HSE06's, holes are bound hardly more deeply than in the perfect crystal, if at all, and may lie on the host. So that charge isn't counted. Whether a charge more positive than +1 is stable isn't known, since that turns on an energy that this method can't give. The hybrid started only from its structures and what those became in the other hybrid, so a level beside a charge of +2 isn't settled here either.", "At each structure's end our DFT code searched for a lower electronic state, with the net spin free. The atoms were held in that search, so it can miss a state that is lower only once they have moved. At a charge of +2 the state that counts is that search's, with one unpaired electron, and lies 0.04 eV below the state with one unpaired electron from which the search began, which is part of its gain on relaxing.", "At a charge of +1 the defect was also relaxed from the structure and spin that it has in HSE06, which gave no clearly lower state that it holds tightly. At a charge of 0 the defect was also relaxed from the structure and spin that it has in HSE06, which gave no clearly lower state that it holds tightly.", "As the Fermi level rises through the gap, the defect's charge seems to go from +2 to +1, then 0, then −1, then −2. (+2/+1) isn't settled, and came out 0.60 eV above the valence-band top and 6.86 eV below the conduction-band bottom. (+1/0) lies 1.06 eV above the valence-band top and 6.40 eV below the conduction-band bottom. (0/−1) lies 1.67 eV above the valence-band top and 5.79 eV below the conduction-band bottom. (−1/−2) lies 3.52 eV above the valence-band top and 3.93 eV below the conduction-band bottom.", "That puts (+2/+1) 5.72 eV, (+1/0) 5.21 eV, (0/−1) 4.20 eV and (−1/−2) 2.55 eV below HSE06's conduction-band bottom. Not all of that study's levels are settled.", "At a charge of −1, with four unpaired electrons and 84% of the atoms' spin on one Co, it has 4 N at 1.85 to 1.90 Å, where Si had 4 N at 1.69 to 1.73 Å. At a charge of 0, with five unpaired electrons and 67% of the atoms' spin on one Co, it has 4 N at 1.82 to 2.01 Å, where Si had 4 N at 1.69 to 1.73 Å. At a charge of −2, with three unpaired electrons and 93% of the atoms' spin on one Co, it has 4 N at 1.95 to 2.01 Å, where Si had 4 N at 1.69 to 1.73 Å. At a charge of +1, with four unpaired electrons and 56% of the atoms' spin on one Co, it has 4 N at 1.81 to 1.99 Å, where Si had 4 N at 1.69 to 1.73 Å. At a charge of +2, with one unpaired electron and 41% of the atoms' spin on one Co, it has 4 N at 1.90 to 1.98 Å, where Si had 4 N at 1.69 to 1.73 Å.", "The defect's own relaxation in DD-RSH-CAM gained 1.72 eV at +2, 0.71 eV at +1, 0.56 eV at 0, 0.09 eV at −1, 0.13 eV at −2 and 0.22 eV at −3.", "At a charge of −1 the defect can capture an electron from the conduction-band bottom, which frees 3.93 eV. The atoms then move, by 1.8 amu^½ Å in mass-weighted distance, and give 0.84 eV to phonons, so the emission peaks at 3.10 eV. Of that relaxation, 0.27 eV is the correction for the cell's size, mostly for the ions' polarisation beyond it. The motion and its forces are only those within the cell. By the forces that set off that motion, the phonons' mean energy is 126 meV, and so the Huang–Rhys factor is 6.7. That makes the band 0.76 eV wide at half its height in the cold, and 0.77 eV at 300 K. The two states' parabolas cross 2.9 eV up, which is the classical barrier to capture without light. Any error in DD-RSH-CAM's gap passes into these energies. Stiff modes rule the phonons' mean energy, so the Huang–Rhys factor is a lower bound. This isn't the light of a transition within Co's own d or f shells, which wasn't calculated. This hybrid's light, as it's calculated here, wasn't checked against measurement.", "Where Co has a partly filled d or f shell, its levels are less sure, since its starting structures and spins come from semilocal functionals, and a hybrid too can misplace such a shell.", "The search can miss holes that are trapped on separate anions, and the hybrid was given a further start for them only where its notes say so, on one choice of atoms. So a state with several holes may lie lower than any here, by some tenths of an eV or more, which would move or add levels on the valence band's side."]}, "run_times": ["HSE06 single point, with a search for lower states, in our DFT code, 2 runs (84 atoms): 339 to 423 s each on 8 vCPUs (Intel Xeon).", "HSE06 relaxation, with a search for lower states, in our DFT code, 14 runs (84 atoms): 338 to 5,575 s each on 8 vCPUs (AMD EPYC, Intel Xeon).", "HSE06 band edges of the host in our DFT code (14 atoms): 15 s on 16 vCPUs (AMD EPYC).", "HSE06 relaxation of the host's own cell in our DFT code (14 atoms): 46 s on 8 vCPUs (Intel Xeon).", "HSE06 band edges of the host in our DFT code (14 atoms): 40 s on 8 vCPUs (AMD EPYC).", "DD-RSH-CAM single point, with a search for lower states, in our DFT code, 2 runs (84 atoms): 1,139 to 1,640 s each on 8 vCPUs (AMD EPYC, Intel Xeon).", "DD-RSH-CAM relaxation, with a search for lower states, in our DFT code, 14 runs (84 atoms): 633 to 11,203 s each on 8 vCPUs (AMD EPYC, Intel Xeon).", "DD-RSH-CAM band edges of the host in our DFT code (14 atoms): 22 s on 16 vCPUs (AMD EPYC).", "DD-RSH-CAM relaxation of the host's own cell in our DFT code (14 atoms): 86 s on 8 vCPUs (AMD EPYC).", "DD-RSH-CAM band edges of the host in our DFT code (14 atoms): 120 s on 8 vCPUs (Intel Xeon).", "HSE06 single point of a reference in our DFT code, 2 runs (2 atoms): 13 to 349 s each on 8 vCPUs (AMD EPYC).", "r²SCAN single point, with a search for lower states, in our DFT code, 6 runs (84 atoms): 43 to 565 s each on 8 vCPUs (AMD EPYC, Intel Xeon).", "r²SCAN single point of a reference in our DFT code, 2 runs (2 atoms): 3 to 28 s each on 8 vCPUs (AMD EPYC).", "G₀W₀ of the host in our DFT code (14 atoms): 20 s on 16 vCPUs (Intel Xeon).", "G₀W₀ of a doped supercell in our DFT code (84 atoms): 88 s on 16 vCPUs (Intel Xeon)."]}